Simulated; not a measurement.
{"formula": "K2P3", "space_group": "Fddd", "property": "Bader charges", "method": {"name": "r²SCAN+rVV10, with Bader's analysis of the density", "program": "our DFT code", "known_error": "In our tests on over 100 crystals, our DFT code's and VASP's mean charges of an element differed by 0.01 e in the median, and by about 0.3 e at most, in perchlorates, where our DFT code's match a calculation with all the electrons."}, "notes": ["A Bader charge is not an oxidation state: in a salt it's usually smaller, and in an alloy it also counts how the atoms share the space.", "Our own script averages the atoms' charges, and gives any maximum of the density on a bond between two like atoms of a non-metal or metalloid to those atoms.", "The remaining notes are on the crystal's structure and ground state.", "The gap in r²SCAN+rVV10 is typically 20 to 30% too narrow, by our tests."], "structure": {"origin_choice": 2, "cell": {"a": 8.242, "b": 14.646, "c": 18.573}, "sites": [["K", "16g", 0.125, 0.125, 0.2508], ["K", "16g", 0.125, 0.125, 0.4891], ["P", "16f", 0.125, 0.4782, 0.125], ["P", "32h", 0.1021, 0.3014, 0.8769]], "relaxed_in": "r²SCAN+rVV10", "starting_structure": "a calculated one from the Materials Project"}, "values": {"mean_charges_e": {"K": 0.79, "P": -0.53}, "mean_basin_volumes_Å3": {"K": 22.2, "P": 31.9}}, "ground_state": {"method": "r²SCAN+rVV10", "program": "our DFT code", "energy_above_hull_meV_per_atom": 0, "magnetic_order": "none"}, "run_times": {"this_property": ["Our DFT code, r²SCAN+rVV10 single point with Bader charges (20 atoms, 96 k-points): 27 s on 16 vCPUs (AMD EPYC)."]}}